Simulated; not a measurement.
{"formula": "Rb2CN2", "space_group": "C2/m", "property": "refractive index and optical absorption", "method": {"name": "r²SCAN by independent particles, moved to HSE06's gap, without excitons, local fields, phonons or spin–orbit coupling", "program": "dft", "known_error": "In our tests on 54 crystals with direct gaps over 1.2 eV, it missed the refractive index measured below the gap by 3% on average, while Abbe numbers were about a quarter too high, and absorption near the edge was often only half the measured."}, "notes": ["Local fields, which are strong in a molecule or a molecular ion, would lower the index most along its bonds, and can halve the birefringence.", "The remaining notes are on the crystal's structure and ground state.", "The gap in r²SCAN is typically 20 to 30% too narrow, by our tests."], "caution": "The crystal's structure or ground state is in some doubt; see the notes after the results.", "structure": {"cell": {"a": 6.083, "b": 5.989, "c": 5.979, "beta": 108.53}, "sites": [["Rb", "4i", 0.3234, 0, 0.7126], ["C", "2a", 0, 0, 0], ["N", "4i", 0.1545, 0, 0.1935]], "relaxed_in": "r²SCAN", "starting_structure": "a calculated one from the Materials Project"}, "values": {"refractive_index_at_long_wavelengths": 1.71, "electronic_permittivity": 2.92, "refractive_index_at_589_nm": 1.74, "refractive_index_at_589_nm_by_polarisation": {"along b": 1.58, "at 27° from a": 1.6, "at 45° from c": 2.01}, "birefringence_at_long_wavelengths": 0.386, "birefringence_at_589_nm": 0.427, "abbe_number": 30, "onset_of_direct_absorption_at_1_per_μm_eV": 4.76, "onset_above_band_gap_eV": 0.59, "onset_of_direct_absorption_at_10_per_μm_eV": 5.35, "direct_absorption_at_589_nm_per_μm": 0, "efficiency_of_an_ideal_solar_cell_0.5_μm_thick_by_direct_absorption_percent": 0.0}, "ground_state": {"method": "r²SCAN", "program": "dft", "energy_above_hull_meV_per_atom": 0, "magnetic_order": "none"}, "notes_on_the_results": {"notes": ["Every transition is moved up by 0.71 eV, which makes the least direct gap 4.17 eV, as in HSE06. That is also its band gap.", "The transition across r²SCAN's least direct gap, at Γ, is forbidden or nearly so: its Kane energy 2|p|²/m is under 0.01 eV. The first transition at that point whose mean Kane energy is 1 eV or more lies 1.17 eV higher.", "Direct absorption that is under 1 per μm, but can still matter in a thick piece, begins at the least direct gap of 4.17 eV.", "Some polarisation reaches 1 per μm at 4.64 eV, and at 5.04 eV all of them do, a spread of 0.39 eV. The first polarisation lies at 51° from a and the last at 35° from a, 86° apart.", "Up to 11 eV, the mean ε₂, smoothed by 0.1 eV, has peaks of 3.4 at 5.7 eV and 2.8 at 8.1 eV.", "The onsets share the error of HSE06's gap. In our tests on crystals other than halides to which it gave 4 to 6 eV, HSE06 missed 14 measured band gaps by 0.4 eV on average, nearly always too narrow, and 28 edges of absorption by as much, either way.", "The remaining notes are on the crystal's structure and ground state.", "Only estimates put some other structures of this formula higher, so one may still be lower. They rest partly on a stored DFT result in the DFT code's r²SCAN, and partly on a structure that a learned potential relaxed, and DFT didn't."]}, "run_times": {"this_property": ["HSE06 single point with band energies (5 atoms, 50 k-points, bands at 5 k-points): 8 s on 16 vCPUs (AMD EPYC).", "r²SCAN single point with independent-particle optics (5 atoms, 192 k-points, 37 bands, k·p interpolation between the k-points): 20 s on 4 vCPUs (AMD EPYC).", "r²SCAN single point with independent-particle optics (5 atoms, 192 k-points, 1 k-point for the optics, 10 empty bands): 7 s on 4 vCPUs (AMD EPYC).", "Together these used 3.9 vCPU-minutes."]}}